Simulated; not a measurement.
{"formula": "K2Au", "space_group": "I4/mcm", "property": "orbital make-up of the electronic states", "method": {"name": "r²SCAN, with Löwdin's projections of the states", "program": "our DFT code", "known_error": "In our tests on 61 crystals, our DFT code and VASP agreed within 0.05 eV on a centre and 1 point on a share nine times in ten, but another choice of orbitals often changes a share by 10 to 60% of itself, and typically moves a centre by 0.1 eV, or by 0.3 for an early metal's d and 0.7 for a metal's p."}, "notes": ["Our DFT code projects the states on free atoms' orbitals, made orthogonal by Löwdin's method, and our own script averages over energy, so counts and shares are approximate.", "A shell's centre is the mean energy of the middle 80% of its filled states, over all its element's atoms, and its marks are the means around their 10% and 90% points. Its count includes its share of the bonds, so a formally empty shell has one too.", "Energies are from the Fermi level, and states are counted down to −12 eV, or −17 for K 3p. A shell may have gaps between its marks, so its centre is a mean and needn't be a level. Weight in a distant band can pull a mark far out, and the centre too.", "Densities of states are of both spins, and are converged to about 5%, except beside narrow peaks and in dips. Those at the Fermi level are averaged over about 0.1 eV, so beside a steep edge they take in its tail.", "The empty d shell of K isn't projected on, though those of Ca, Sr and Ba are. So the other atoms' figures take in part of that weight, and can read up to about a fifth higher than they would beside one of those three.", "These states are calculated without spin–orbit coupling, which would split Au 5d."], "caution": "Some of these results are doubtful; see the notes after them.", "structure": {"cell": {"a": 8.062, "c": 7.469}, "sites": [["K", "8h", 0.2006, 0.7006, 0], ["Au", "4a", 0, 0, 0.25]], "relaxed_in": "r²SCAN", "starting_structure": "a calculated one from the Alexandria database"}, "values": {"filled_shells": {"K 3p": {"electrons_per_atom": 6.0, "centre_eV": -15.81, "lower_mark_eV": -15.9, "upper_mark_eV": -15.7}, "Au 5d": {"electrons_per_atom": 9.9, "centre_eV": -3.96, "lower_mark_eV": -4.1, "upper_mark_eV": -3.8}}, "states_at_the_fermi_level_per_eV_per_atom": 0.41, "mean_states_per_eV_per_atom_in_ranges_from_the_fermi_level": {"−1.5 to 0 eV": 0.22, "−0.3 to 0 eV": 0.38, "0 to 0.3 eV": 0.44, "0 to 1.5 eV": 0.57}, "shares_at_the_fermi_level_percent": {"Au 5d": 1, "the rest": 99}, "states_at_the_fermi_level_per_eV_per_atom_of_its_element": {"Au 5d": 0.011}}, "ground_state": {"method": "r²SCAN", "program": "our DFT code", "energy_above_hull_meV_per_atom": 37, "magnetic_order": "none"}, "notes_on_the_results": {"notes": ["Within 1.5 eV of the Fermi level the density of states, per eV and atom and averaged over about 0.1 eV, is highest (0.79) at +1.45 eV. Unaveraged, it is under 0.002, as in a gap or a very light band, from about −1.98 to −1.28 eV.", "The rest of the states lies in shells that aren't named, such as most elements' outer s, or in no orbital, as between the atoms. At the Fermi level it is so large that the named shells are a poor description. Most metals' empty p shells aren't projected on, so their neighbours' counts and shares take in part of that weight.", "The remaining notes are on the crystal's structure and ground state.", "Another structure of this formula, one from Alexandria in space group C2/m, lies 23 meV per atom below the crystal."]}, "run_times": {"this_property": ["Our DFT code, r²SCAN single point with density of states (6 atoms, 7×7×7 k-mesh, 12×12×12 k-mesh for the density of states): 22 s on 16 vCPUs (Intel Xeon)."]}}